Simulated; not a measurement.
{"formula": "Hf3GeO8", "space_group": "P-43m", "property": "point defect", "of": {"defect": "Al on Hf's site"}, "method": {"name": "r²SCAN supercell at one k-point, searched from several starting structures in PBEsol, relaxed in VASP, given its energies by single points in our DFT code, corrected for its size, and set against HSE06's band edges", "program": "VASP 6.6.1 for the supercells' structures, with our DFT code for their energies, our DFT code for the band edges and the permittivity, and pydefect 0.10.1 for the correction", "known_error": "Twenty-four acceptors' levels were 0.26 eV from measured ones on average, and mostly too deep, and localised holes were up to 0.8 eV too deep; formation energies were 0.5 eV off for Schottky and Frenkel pairs, nearly all in halides, and a like calculation of neutral oxygen vacancies was 0.8 eV off. All those tests but the oxygen vacancies' had VASP's energies for the supercells, and not our DFT code's. The cells weren't relaxed again in our DFT code, which would usually change the energies only slightly. A capture's relaxation and emission peak are more sensitive to that."}, "notes": ["Charges from +1 to −1 were calculated, in a supercell of 96 atoms whose images lie 10.1 Å apart. There, at one mean-value k-point, away from Γ, VASP relaxed nine defect structures with PBEsol, and then, with r²SCAN, the best at each charge that the defect held. A relaxation stops, often at its first step in the second functional, once it is predicted to gain under 4 meV more in the first or 8 meV in the second, and that gain is counted. One that runs out of steps may have up to 50 meV left. The size correction (after Kumagai and Oba) uses a static permittivity of 19.7.", "The remaining notes are on the crystal's structure and ground state.", "The gap in r²SCAN is typically 20 to 30% too narrow, by our tests."], "caution": "Some of these results are doubtful; see the notes after them.", "values": {"host_band_gap_eV": 6.1, "stable_charges": [1, 0, -1], "transition_levels": [{"charges": "+1/0", "above_valence_band_eV": null, "below_conduction_band_eV": null}, {"charges": "0/-1", "above_valence_band_eV": 1.32, "below_conduction_band_eV": 4.78, "kind": "hole localised at the defect"}], "formation_energy_with_fermi_level_at_valence_band_top_eV": {"+1": null, "0": 2.63, "-1": 3.95}, "formation_energy_with_fermi_level_in_mid_gap_eV": 0.9, "growth_for_these_energies": {"favours_the_defect": "most", "chemical_potentials_from_elements_at_0_K_eV": {"Al": -6.62, "Hf": -9.21}, "in_equilibrium_with": ["the phases into which the crystal would decompose, in its place", "O₂ gas at 1000 K and 1 bar", "solid HfO₂ from the Materials Project", "solid Al₂O₃ from the Materials Project"]}, "unpaired_electrons": {"+1": null, "0": 1, "-1": 0}, "capture_of_a_carrier": {"charge_before": 0, "captures": "electron", "zero_phonon_line_eV": 4.78, "relaxation_energy_eV": 1.51, "mean_phonon_energy_meV": 55, "huang_rhys_factor": 27.7, "classical_barrier_to_nonradiative_capture_eV": 1.77, "emission_peak_if_radiative_eV": 3.27, "emission_width_at_300_K_eV": 0.76}}, "structure": {"cell": {"a": 5.036}, "sites": [["Hf", "3c", 0, 0.5, 0.5], ["Ge", "1a", 0, 0, 0], ["O", "4e", 0.2043, 0.2043, 0.2043], ["O", "4e", 0.6997, 0.6997, 0.6997]], "relaxed_in": "r²SCAN", "starting_structure": "a calculated one from the Alexandria database"}, "ground_state": {"method": "r²SCAN", "program": "our DFT code", "energy_above_hull_meV_per_atom": 13, "magnetic_order": "none"}, "notes_on_the_results": {"notes": ["Aligned by the mean electrostatic potential, HSE06's valence-band top lies 0.74 eV below r²SCAN's, and its conduction-band bottom 0.50 eV above r²SCAN's, whose gap is 4.86 eV with the supercell's settings. These values leave out spin–orbit coupling, which hardly changes the ground state's gap. Unless it is said below, a deep level stays put while those edges move, so its depth changes by that edge's shift.", "The formation energies and levels are from single points in our DFT code with r²SCAN, at the same k-point, on the structures that VASP relaxed: the perfect cell's and the defect's at charges of +1, 0 and −1, and also as the trapped hole distorts it. The elements' energies are our DFT code's too, as the chemical potentials are. The structures, the spins, the orbitals that decide which states count and the relaxation that follows a capture are VASP's. So are r²SCAN's own gap and band edges above, and the energy by which the perfect crystal traps a carrier, which therefore compares only roughly with the energies here.", "The level (+1/0) isn't settled, since if the localised hole comes out too deep, it comes out too near the valence band. At the level (0/−1) the hole is localised on a pair of O that were 2.69 Å apart. Its energy is taken from the orbital that it empties, in the distorted cell with that orbital filled, since r²SCAN would spread it out, and moves with the valence-band top from r²SCAN to HSE06.", "At a charge of −1, it has 6 O at 1.89 to 2.51 Å, where Hf had 8 O at 2.08 to 2.34 Å (of which 2 O are now 2.61 Å away). At a charge of +1, it has 6 O at 1.78 to 2.14 Å, where Hf had 8 O at 2.08 to 2.34 Å (of which 2 O are now 2.96 Å away), and lies 0.4 Å off the site, and two O have formed a bond of 1.53 Å. At a charge of 0 the defect has the localised hole. It is shared by two O, which close from 2.69 to 2.30 Å and hold 49% and 34% of its orbital.", "These energies put the crystal 13 meV per atom above its competing phases of other formulas, which is within the functional's error, so it is taken as level with them, which narrows the chemical potentials' range or fixes them.", "At a charge of 0 the defect can capture an electron from the conduction-band bottom, which frees 4.78 eV. The atoms then move, by 3.4 amu^½ Å in mass-weighted distance, and give 1.51 eV to phonons, so the emission peaks at 3.27 eV. Of that relaxation, 0.36 eV is the correction for the cell's size, mostly for the ions' polarisation beyond it. The motion and its forces are only those within the cell. By the forces that set off that motion, the phonons' mean energy is 55 meV, and so the Huang–Rhys factor is 28. That makes the band 0.68 eV wide at half its height in the cold, and 0.76 eV at 300 K. The two states' parabolas cross 1.8 eV up, which is the classical barrier to capture without light. Any error in HSE06's gap passes into these energies. Stiff modes rule the phonons' mean energy, so the Huang–Rhys factor is a lower bound. The electron is taken from its band's edge, though by this method it first traps itself in this crystal, by 0.31 eV, which would lower the zero-phonon line by as much. In our tests in GaN, this method's emission peaks were 0.15 to 0.9 eV too low.", "By this method a hole also traps itself in the perfect crystal, by 0.71 eV, so no more than the rest of its depth binds it to the defect.", "O₂ is taken as no richer than at 1000 K and 1 bar, and all else is at 0 K. With the Fermi level less than 2.15 eV below the conduction-band bottom its energy is below zero, so it would form until it had pushed the Fermi level back.", "The charge 0 is stable by only 0.11 eV, which is within this method's error, so it may not be stable at all. This Al has no valence electron left to give once the defect's charge is −1, so at +1 the further holes are on the host's atoms. Only the nearest neighbours are listed, so longer bonds may be left out. HSE06 often makes so wide a gap too narrow, by a few tenths of an eV or, in the widest, by over 2 eV, so levels may lie further from one edge or both than is given, and one just inside the true gap may be missed. The edges' error also passes into the formation energies of charged states, and of those with a shallow or localised carrier.", "Another form of this crystal is 1 meV per atom lower, so this one may be unstable to a distortion that this supercell can't hold.", "With two or more holes, this defect may have a lower structure than the search found, since two O atoms can then bond, and not every pair was tried. So the values that this is likeliest to change aren't given, and the others are for the structures that were found."]}, "run_times": {"this_property": ["Our DFT code, r²SCAN single point, 6 runs: from 7 s (12 atoms, 5×5×5 k-mesh) to 1.8 min (96 atoms, 1 k-point) on 4 vCPUs, summing to 6.1 min.", "Our DFT code, HSE06 single point with band energies (12 atoms, 54 k-points, bands at 1 k-point): 20 s on 16 vCPUs (AMD EPYC).", "Our DFT code, r²SCAN single point with band energies, 2 runs (12 atoms, 128 k-points): 7 s (bands at 4 k-points) and 11 s (bands at 18 k-points) on 4 vCPUs (AMD EPYC).", "Our DFT code, r²SCAN DFPT Γ-point phonons, permittivity and Born charges with their ground state (12 atoms, 5×5×5 k-mesh, further k-points of its own for the field's response): 22 s on 16 vCPUs (AMD EPYC).", "pydefect, finite-size charge corrections, 17 runs: 2 to 5 s each on 4 vCPUs (AMD EPYC), summing to 61 s.", "Its runs, timed or not, include those on the perfect crystal, and any on an element, but not those behind its hull of competing phases."]}}